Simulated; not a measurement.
{"formula": "K3Mg2PaO6", "space_group": "C2/m", "property": "relaxed structure and formation energy", "method": {"name": "r²SCAN", "program": "dft", "known_error": "On compounds of Pa to Cm in our tests, with or without rVV10, it missed over 50 measured formation enthalpies by 0.07 to 0.08 eV per atom and 147 volumes by 2.2% on average. Its competing phases and elements may have used any of our builds. Put on one zero, their energies agreed within 0.13 meV per atom in nine of ten, but about one magnetic run in fifty ended in another state."}, "notes": ["The values with spin–orbit coupling rest on a further run, with no atom moved. All the others leave it out. With Pa to Cm we haven't tested the coupling's effect on the formation energy against measurement, and it can differ much between functionals and between programs.", "The hull is built from a list of measured and predicted phases of these elements, in the same method. Most of those were relaxed by a learned potential and then loosely by DFT, which in a few left the potential's cell as it was.", "In our tests the cohesive energies of Th to Cm missed by up to 1 eV per atom.", "A label such as K1 counts that element's sites, in the structure's order.", "The formation energy is relative to bcc K, hcp Mg, tetragonal Pa and O₂ molecules.", "Our list of phases has no other structure of this formula, so none was compared.", "Few compounds of Pa have been made, so a missing competing phase is likelier than usual.", "Protactinium has no stable isotope, so this crystal is radioactive.", "Where empty 5f levels set the gap, that in r²SCAN can be far narrower than a hybrid functional's, and we haven't tested it against measurement.", "With spin–orbit coupling a gap in r²SCAN is usually too narrow, so it needn't be nearer the real one than the gap without."], "structure": {"cell": {"a": 5.656, "b": 9.821, "c": 6.419, "beta": 106.8}, "sites": [["K", "2a", 0, 0, 0], ["K", "4g", 0, 0.3245, 0], ["Mg", "4h", 0, 0.1666, 0.5], ["Pa", "2d", 0, 0.5, 0.5], ["O", "4i", 0.2276, 0, 0.6836], ["O", "8j", 0.2274, 0.3334, 0.6808]], "relaxed_in": "r²SCAN", "before_relaxation": {"source": "a guess, made by putting other elements into a structure that a learned potential had relaxed, and scaling its cell", "space_group": "C2/m", "cell": {"a": 5.9, "b": 10.208, "c": 6.28, "beta": 108.37}, "sites": [["K", "2a", 0, 0, 0], ["K", "4g", 0, 0.3285, 0], ["Mg", "4h", 0, 0.1664, 0.5], ["Pa", "2d", 0, 0.5, 0.5], ["O", "4i", 0.2499, 0, 0.7028], ["O", "8j", 0.2273, 0.3407, 0.7039]]}}, "values": {"formation_energy_eV_per_atom": -2.699, "energy_above_hull_meV_per_atom": 86, "cohesive_energy_eV_per_atom": 5.15, "band_gap_eV": 3.69, "gap_is_direct": false, "least_direct_gap_eV": 3.78, "density_g_per_cm3": 4.8, "volume_Å3_per_atom": 14.22, "magnetic_order": "none", "formation_energy_with_spin_orbit_eV_per_atom": -2.709, "band_gap_with_spin_orbit_eV": 3.49, "least_direct_gap_with_spin_orbit_eV": 3.57, "dimensions_of_bonding": 3, "is_polar": false, "nearest_neighbours_Å": {"Mg–O": 2.18, "Pa–O": 2.19, "K–O": 2.67}, "neighbours": {"K1": "6 O (2 at 2.70 and 4 at 2.73 Å)", "K2": "6 O (2 at 2.67, 2 at 2.72 and 2 at 2.77 Å)", "Mg": "6 O (2 at 2.18 and 4 at 2.20 Å) [MgO₆ octahedron, angles 83 to 97°]", "Pa": "6 O at 2.19 Å [PaO₆ octahedron, angles 84 to 96°]", "O1": "1 Pa at 2.19 Å, 2 Mg at 2.20 Å and 3 K (1 at 2.70 and 2 at 2.77 Å)", "O2": "2 Mg at 2.18 and 2.20 Å, 1 Pa at 2.19 Å and 3 K (1 at 2.67, 1 at 2.72 and 1 at 2.73 Å)"}, "shortest_distances_of_other_pairs_Å": {"K–K": 3.18, "Mg–Pa": 3.27, "Mg–Mg": 3.27, "K–Mg": 3.56, "K–Pa": 3.61}, "lowest_mixture_of_other_formulas": [{"formula": "K3PaO4", "space_group": "P2/c", "share_of_atoms": 0.667, "formation_energy_eV_per_atom": -2.691, "structure_is_by_analogy": true}, {"formula": "MgO", "space_group": "Fm-3m", "share_of_atoms": 0.333, "formation_energy_eV_per_atom": -2.973, "structure_is_from": "the Materials Project"}], "energy_above_that_mixture_meV_per_atom": 86}, "notes_on_the_results": {"notes": ["DFT reaches this structure both by itself and after a learned potential has taken the relaxation's first steps. No distortion of lower symmetry was looked for, except any that an order of spins or orbitals brings, so the crystal may be unstable against one.", "Through its 6 O, Mg shares edges with 3 Mg and 3 Pa. Through its 6 O, Pa shares edges with 6 Mg. That count leaves out K.", "No moments survive from a start with parallel spins.", "The band gap is indirect, from the zone-boundary point k = (0, 1, 0) to the zone-boundary point k = (0, 0, 0.5). The least direct gap lies at the zone-boundary point k = (0, 1, 0). Here k is in the reciprocal axes of the conventional cell."]}, "run_times": {"relaxation_and_ground_state": ["The learned potential PET-MAD, first guess at the structure, which DFT may not use (12 atoms): 24 s on 4 vCPUs (Intel Xeon).", "r²SCAN single point, 4 runs (12 atoms): from 9 s (4×4×4 k-mesh, spin-polarised) to 27 s (245 k-points) on 4 vCPUs, summing to 60 s.", "r²SCAN relaxation, 2 runs (12 atoms): 20 s (32 k-points, 6 steps) and 22 s (4×4×4 k-mesh, 5 steps) on 4 vCPUs (Intel Xeon).", "r²SCAN single point with band energies (12 atoms, 4×4×4 k-mesh, bands at 127 k-points): 4 s on 16 vCPUs (AMD EPYC).", "r²SCAN single point with band energies (12 atoms, 4×4×4 k-mesh, bands at 39 k-points): 17 s on 4 vCPUs (Intel Xeon).", "r²SCAN+SOC single point with band energies, 2 runs (12 atoms, 40 k-points): 12 s (bands at 10 k-points) and 17 s (with a search for the band edges over many further k-points) on 16 vCPUs (Intel Xeon).", "Together these used 18 vCPU-minutes."]}}